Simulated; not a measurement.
{"formula": "TiSb", "space_group": "P6_3/mmc", "property": "optical response and colour of a metal", "method": {"name": "r²SCAN", "program": "dft", "known_error": "In our tests on 21 metals, its reflectance near 633 nm missed the measured one by 4 percentage points in the median, but by 19 to 28 in copper, TiN and AuAl₂, and in an earlier test by 38 in VN."}, "notes": ["The spectrum is that of independent particles, without local fields or spin–orbit coupling. The free electrons' damping isn't calculated, but taken as 0.1 eV. The transitions between bands are smeared by 0.1 eV, and their lifetimes, which would smooth peaks and dips, are left out.", "A reflectance is a flat surface's at normal incidence, and the colour is that of its mirror reflection in daylight. They and ε are means over polarisations. The film is free-standing and has that mean ε, and the sunlight is AM1.5G. The sphere is far smaller than the wavelength, and a value for a range is a mean over photon energy.", "These are the figures of the magnetic order that is given, and can change much with that order. The plasma energy and colour can be far off if the moments are false.", "The lowest plasmon is taken as the first energy at which ε₁ rises through zero with an ε₂ under 2, or under 5 if that zero is sharp. The strongest peak of energy loss can lie far higher. Over 8 eV ε₁ often grazes zero, so the plasmon can be many eV wide, and another zero could have counted. Its energy hasn't been tested against measurement.", "The remaining notes are on the crystal's structure and ground state.", "A crystal with this formula and space group has been made, but this one began from another, predicted structure, and needn't have the same arrangement of atoms."], "caution": "The crystal's structure or ground state is in some doubt; see the notes after the results.", "structure": {"cell": {"a": 3.939, "c": 12.999}, "sites": [["Ti", "4f", "1/3", "2/3", 0.6201], ["Sb", "2a", 0, 0, 0], ["Sb", "2c", "1/3", "2/3", 0.25]], "relaxed_in": "r²SCAN", "starting_structure": "a calculated one from the Open Quantum Materials Database"}, "values": {"unscreened_plasma_energy_of_free_electrons_eV": 1.62, "least_unscreened_plasma_energy_over_polarisations_eV": 1.03, "polarisation_of_plasmon_and_onset": "across c", "lowest_plasmon_eV": 17.02, "interband_onset_eV": null, "reflectance_percent": {"450 nm": 48, "550 nm": 47, "633 nm": 45, "650 nm": 45}, "permittivity_at_633_nm": {"ε1": 8.5, "ε2": 16}, "interband_ε2": {"0.5 eV": 54, "0.75 eV": 48, "1 eV": 36, "1.25 eV": 20, "1.5 eV": 15, "2 eV": 16, "3 eV": 18, "5 eV": 9.0}, "colour_CIELAB": {"L*": 74, "a*": 0, "b*": -2, "C*": 2}, "sunlight_absorbed_by_an_opaque_piece_percent": 50, "daylight_through_a_10_nm_film_percent": 26, "width_of_hyperbolic_range_eV": 0.0, "absorption_of_a_small_sphere_in_water_um2_per_um3": {"400 to 700 nm": 12, "700 to 1350 nm": 6.1}, "mean_interband_ε2_from_800_to_2500_nm": 34}, "ground_state": {"method": "r²SCAN", "program": "dft", "energy_above_hull_meV_per_atom": 57, "magnetic_order": "antiferromagnetic"}, "notes_on_the_results": {"notes": ["The free electrons' plasma energy is 1.62 eV (1.8 across c and 1.0 along c). The plasmon is given for light polarised across c, where the crystal conducts best. That polarisation's ε₁ first rises through zero at 0.23 eV, but with an ε₂ of 63 that is too damped to count as a plasmon. The lowest zero that is sharp, or has little loss, is the plasmon at 17.02 eV.", "Up to 8 eV, the mean ε₂ of the transitions between bands has local peaks of 52 at 0.6 eV and 18 at 2.9 eV. For light polarised across c, the ε₂ of the transitions between bands is already over 1 at 0.3 eV, the lowest energy that is looked at, so no onset is given. A clear window, in which it stays under 1 just above the plasmon, is looked for only where the plasmon lies under 5 eV.", "The absorption of a small sphere of it in water has no strong, clear peak between 0.5 and 5 eV, but rises to 58 μm² per μm³ by 5 eV. The sphere's plasmon needs ε₁ near −3.5 and a small ε₂.", "From 3.13 eV to 3.73 eV, ε₁ is negative for one polarisation and positive for another, and that is the widest of several such stretches. But to count as hyperbolic it has to be larger in size than ε₂ in both, and no such range is 0.05 eV wide. Within that stretch it comes nearest at 3.64 eV, where ε is 0.61 + 13i across c and −1.4 + 12i along c.", "The remaining notes are on the crystal's structure and ground state.", "The crystal lies 57 meV per atom above another structure of this formula, a measured one (COD 1531830) in space group P6_3/mmc too but with its atoms arranged differently.", "Only some starts reach its moments, and DFT often gives such a metal moments that the real one lacks, so this one's may not be real."]}, "run_times": {"this_property": ["r²SCAN single point with independent-particle optics (8 atoms, 676 k-points, 126 bands, k·p interpolation between the k-points, spin-polarised): 5.5 min on 4 vCPUs (Intel Xeon)."]}}